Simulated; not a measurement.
{"formula": "CaFe2(P2O7)2", "space_group": "P-1", "property": "lattice thermal conductivity", "of": {"temperature_K": 600}, "method": {"name": "the phonons' Boltzmann equation with three-phonon, four-phonon and isotope scattering but none by spins, and wave-like tunnelling between branches, on forces from r²SCAN+U", "program": "The DFT code, phono3py 4.13 and FourPhonon 1.3, with our own scripts for the force constants", "known_error": "In our test of r²SCAN near 300 K on 7 crystals with such strongly damped phonons, it was typically a factor of 1.4 from the measured value, and mostly too low. None of those was a metal or a magnet, or held hydrogen."}, "notes": ["The crystal is taken as perfectly ordered, and any mixing of its elements on one kind of site, as in a solid solution, would usually lower the conductivity, and greatly if their masses differ widely.", "The conductivity is a mean over directions, for the perfect lattice as it is at 0 K, whether or not that survives to this temperature.", "The force constants were fitted to the forces in 142 randomly displaced supercells, with Born charges found by perturbation theory with PBEsol+U, on the crystal as relaxed in that, with a U of 3.5 eV on Fe.", "The forces are those of the ferrimagnetic state that was calculated, at 0 K. Heat that the spins carry is left out, and so is their scattering of phonons. That scattering would lower the lattice's part, above all where the spins are disordered. In our test at 300 K, MnF₂, MnO and MnTe, and NiO and Fe₂O₃ with a U, came out at 0.7 to 1.4 times their measured conductivities, but Cr₂O₃ at 3.4 times.", "The strongest bonds set the cubic forces' share, which says little of a loosely held atom.", "The carriers' medians are weighted by the heat that each mode carries, and that of the free path needn't be the product of the other two. These medians follow whichever modes still carry the heat, so more scattering can raise them.", "Branches are counted from the lowest at each wavevector.", "The phonons' mesh has 315 wavevectors, and a listed mode's share of the heat is that of all its equivalent wavevectors together. The modes nearest Γ also stand for the longer waves that the mesh misses, so their shares, and those of the lowest frequencies, depend on the mesh. The four-phonon rates are sampled at random, so the lifetime and share of a mode that is scattered mostly that way can be far off.", "Tunnelling between branches is in the conductivity, and is left out of the shares of the heat and of the medians.", "An element's sites are numbered in the order in which the structure lists them.", "The heat capacity and the diffusivity too are the vibrations' alone.", "Wavevectors q are in the reciprocal axes of the conventional cell.", "The remaining notes are on the crystal's structure and ground state.", "In our tests on oxides, the gap in r²SCAN with a U missed measured ones by 0.5 eV on average, and was about as often too wide as too narrow.", "r²SCAN+U can choose the wrong magnetic order, or give one to a crystal that really has none."], "caution": "Some of these results are doubtful; see the notes after them.", "values": {"conductivity_W_per_m_K": 1.7, "conductivity_by_axis_W_per_m_K": {"a": 1.7, "b": 1.9, "c": 1.5}, "principal_conductivities_W_per_m_K": [1.3, 1.8, 1.9], "isotopically_pure_conductivity_W_per_m_K": 1.7, "conductivity_in_100_nm_grains_W_per_m_K": 1.6, "conductivity_by_axis_within_one_100_nm_grain_W_per_m_K": {"a": 1.6, "b": 1.8, "c": 1.4}, "frequency_below_which_heat_is_carried_in_100_nm_grains_cm-1": {"50%": 91, "90%": 512}, "percent_of_heat_by_the_lowest_three_branches_in_100_nm_grains": 51, "lattice_thermal_diffusivity_mm2_per_s": 0.57, "isochoric_heat_capacity_MJ_per_m3_K": 2.96, "heat_carriers": {"median_free_path_nm": 2.8, "median_speed_km_per_s": 3.2, "median_lifetime_ps": 0.91, "percent_of_heat_capacity_that_carries_half_the_heat": 0.99}, "frequency_below_which_heat_is_carried_cm-1": {"50%": 78, "90%": 425}, "percent_of_heat_by_frequency_cm-1": {"0 to 100": 58, "100 to 200": 22, "200 to 300": 6, "300 to 400": 4, "400 to 500": 1, "500 to 600": 3, "600 to 700": 1, "700 to 800": 0, "800 to 900": 0, "900 to 1000": 1, "over 1000": 5}, "percent_of_heat_by_branch": {"1": 21, "2": 21, "3": 14, "4": 3, "5": 4, "6": 4, "7 to 63": 34}, "modes_that_carry_the_most_heat": [{"branch": 1, "at": "q = (1/9, 1/7, 0)", "equivalent_wavevectors": 2, "frequency_cm-1": 34, "speed_km_per_s": 4.2, "lifetime_ps": 12, "percent_of_heat": 4.3}, {"branch": 3, "at": "q = (0, 1/7, 0)", "equivalent_wavevectors": 2, "frequency_cm-1": 53, "speed_km_per_s": 7.2, "lifetime_ps": 3.4, "percent_of_heat": 3.0}, {"branch": 3, "at": "q = (1/9, 0, 0)", "equivalent_wavevectors": 2, "frequency_cm-1": 53, "speed_km_per_s": 6.5, "lifetime_ps": 2.8, "percent_of_heat": 2.4}, {"branch": 3, "at": "q = (0, 0, 1/5)", "equivalent_wavevectors": 2, "frequency_cm-1": 50, "speed_km_per_s": 5.5, "lifetime_ps": 3.1, "percent_of_heat": 2.2}, {"branch": 2, "at": "q = (0, 0, 1/5)", "equivalent_wavevectors": 2, "frequency_cm-1": 38, "speed_km_per_s": 4.9, "lifetime_ps": 3.8, "percent_of_heat": 2.1}, {"branch": 2, "at": "q = (1/9, 0, 1/5)", "equivalent_wavevectors": 2, "frequency_cm-1": 47, "speed_km_per_s": 5.0, "lifetime_ps": 3.6, "percent_of_heat": 1.6}, {"branch": 2, "at": "q = (0, 1/7, 0)", "equivalent_wavevectors": 2, "frequency_cm-1": 29, "speed_km_per_s": 4.3, "lifetime_ps": 5.0, "percent_of_heat": 1.6}, {"branch": 1, "at": "q = (0, 1/7, 1/5)", "equivalent_wavevectors": 2, "frequency_cm-1": 40, "speed_km_per_s": 4.1, "lifetime_ps": 5.2, "percent_of_heat": 1.6}], "heat_capacity_weighted_anharmonic_linewidth_percent_of_frequency": 6.4, "cubic_forces_at_classical_thermal_displacements_percent_of_harmonic": 19, "four_phonon_percent_of_heat_carrying_phonons_scattering": 26, "tunnelling_percent_of_conductivity": 44}, "structure": {"cell": {"a": 4.794, "b": 7.06, "c": 7.817, "alpha": 89.41, "beta": 88.05, "gamma": 72.41}, "sites": [["Ca", "1a", 0, 0, 0], ["Fe", "1b", 0, 0, 0.5], ["Fe", "1e", 0.5, 0.5, 0], ["P", "2i", 0.0408, 0.3802, 0.2452], ["P", "2i", 0.3852, 0.2189, 0.7112], ["O", "2i", 0.0912, 0.2039, 0.3612], ["O", "2i", 0.1014, 0.6604, 0.9191], ["O", "2i", 0.1842, 0.0863, 0.7224], ["O", "2i", 0.1885, 0.438, 0.6615], ["O", "2i", 0.3188, 0.4331, 0.2076], ["O", "2i", 0.385, 0.8276, 0.4295], ["O", "2i", 0.5071, 0.2289, 0.8902]], "relaxed_in": "r²SCAN+U (U = 2.5 eV on Fe)", "starting_structure": "a guess, made by putting other elements into another crystal's structure, and relaxing or resizing it with learned potentials"}, "ground_state": {"method": "r²SCAN+U", "program": "dft", "energy_above_hull_meV_per_atom": 0, "magnetic_order": "ferrimagnetic"}, "notes_on_the_results": {"notes": ["The direction of the lowest principal value lies 33° from c.", "The conductivity would be 26% higher without four-phonon scattering, and unchanged in the relaxation-time approximation.", "Our own correction for the longest sound waves, which phono3py's mesh samples poorly, gives 8% of the conductivity.", "The grains' walls are taken to scatter every phonon. The conductivity in grains includes 0.75 W/(m K) of tunnelling, which was calculated again with the walls' scattering added to the modes' widths. The values by axis within one grain include tunnelling.", "Tunnelling isn't calculated again for the mean values without four-phonon scattering and with one isotope of each element, but is held at 0.75 W/(m K).", "By the fitted force constants, the lowest optical mode at Γ is 76 cm⁻¹, with 77% of its kinetic energy on Ca and 16% on O; and the lowest mode of the waves that double the cell, at q = (0, 0, 1/2), is 47 cm⁻¹, with 67% of its kinetic energy on O (24% on O1 and 10% on O4), 18% on P (16% on P2) and 12% on Ca. A mode can be low because its atoms are heavy, so these shares needn't show which atom is held most loosely.", "At 600 K its phonons are strongly damped. Heat then also shifts their frequencies, which is left out, and can change the value by a third or more.", "A separate calculation of its harmonic spectrum, by frozen waves, found no imaginary mode at its own wavevectors.", "The remaining notes are on the crystal's structure and ground state.", "Its opposed Fe moments are equal, as in an antiferromagnet, and it counts as ferrimagnetic only because no symmetry relates their sites."]}, "run_times": {"this_property": ["Drawing of randomly displaced supercells: 3 s on 4 vCPUs (AMD EPYC).", "r²SCAN+U single point, 146 runs (spin-polarised): from 5 s (63 atoms, 4 k-points) to 69 s (105 atoms, 4 k-points) on 16 vCPUs, summing to 49 min.", "PBEsol+U single point (21 atoms, 48 k-points, spin-polarised): 29 s on 4 vCPUs (Intel Xeon).", "PBEsol+U single point (21 atoms, 160 k-points, spin-polarised): 17 s on 16 vCPUs (AMD EPYC).", "PBEsol+U relaxation (21 atoms, 48 k-points, spin-polarised, 7 steps): 20 s on 16 vCPUs (AMD EPYC).", "PBEsol+U single point with band energies, 3 runs (21 atoms, 160 k-points, spin-polarised): from 18 s (bands at 15 k-points) to 29 s (bands at 155 k-points) on 16 vCPUs (AMD EPYC), summing to 74 s.", "PBEsol+U DFPT permittivity and Born charges with their ground state (21 atoms, 60 k-points, further k-points of its own for the field's response, spin-polarised): 62 s on 16 vCPUs (AMD EPYC).", "phono3py and FourPhonon, phonon Boltzmann transport with three-phonon scattering and randomly sampled four-phonon processes, after a fit of force constants to given forces (21 atoms, 315 three-phonon q-points): 24 min on 16 vCPUs (AMD EPYC).", "Together these used 20 vCPU-hours."]}}